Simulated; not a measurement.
{"material": "amorphous SiO₂/largely crystalline HfO₂ with an oxide layer of 50% C and 50% Gd", "family": "dipole layers between amorphous silica and largely crystalline hafnia", "design": {"dopant": "Gd", "codopant": "C", "share": 50}, "added_cations_1e14_per_cm2": {"C": 3.63, "Gd": 3.63}, "method": "Learned potentials made this structure. NEP89 quenched the two films, and PET-MAD relaxed them, and then, with every mass set to 25 u, melted the middle of the stack at 5000 K, held it at 3200 K for 4.5 ps, cooled it to 1400 K in 9 ps and then to 100 K, and relaxed it. r²SCAN in VASP at 420 eV (PAW, Γ point, dipole correction) then relaxed it for up to 12 steps, towards 0.12 eV/Å. Atoms tagged 0 stayed where the potentials put them, and those tagged 2 moved as one body. A threshold shift is the vacuum step of a blank, which is the same stack with a layer of HfO₂, less this stack's. The learned potential is poor for open 4f shells, so it melted Y in place of Gd, and only the DFT relaxation tells the two apart. There Gd is trivalent, with its 4f electrons held in the core, so their levels are left out of the gap. In trials with C alone, no chain of bonds joined the silica to the hafnia in 12 of 16 cells. The shift of such a cell is that of two separate faces with the oxide between them, and not of a bonded gate stack. About half of the carbon was free CO₂. Our DFT code has no PAW file of Eu, Gd or Yb with 4f in the core, so VASP calculated these cells. The undoped ones are our DFT code's.", "check_against_measurements": "This method missed its check: for six elements, differences between mean shifts were 0.32 V off, where 0.25 was allowed and predicting no change gives 0.44. That supports a large change's direction, and not its size. The other quantities are unchecked. No measured shift was compared for C. Measured with Gd alone, in other stacks: about −0.35 V from a cap of unknown dose, though +0.11 V without the gate's silicon overlayer (Caraveo-Frescas et al., Applied Physics Letters, 2012).", "limits": "There is no silicon channel, gate metal or fixed charge, and the layer was put at the interface by hand. The potentials have no explicit long-range electrostatics. PET-MAD's energies favour large dipoles more than r²SCAN's do, so it probably exaggerates differences between layers. The slab's free faces can set its gap. The melt's height is fixed by an assumed volume for each oxide, which the added thickness mostly repeats.", "note": "This is one small glass. Its step scatters from glass to glass by 0.6 to 1.2 V, depending on the layer, so only the mean of many is a prediction. A state's shares are of its weight inside VASP's PAW spheres, and another division would give other shares.", "zero_of_the_shifts": "The blank only adds HfO₂ to HfO₂, which should shift nothing, yet its vacuum step lies 0.26 ± 0.05 V from that of the stack with no layer, for an unknown cause. So the zero of these shifts is unsure by about that much, and those from the blank were mostly more negative than the measured ones.", "threshold_shift_of_all_cells_V": {"mean": -0.53, "standard_error": 0.09, "cells": 125, "mean_from_the_stack_with_no_layer": -0.276}, "left_out_of_the_mean_because": "the gap was under 0.2 eV", "r2SCAN": {"vacuum_step_hafnia_less_silica_eV": -2.08, "slab_gap_eV": 0.043, "highest_filled_state_shares": {"Si": 0.0, "O": 0.99, "Hf": 0.0, "Gd": 0.0, "C": 0.0}, "lowest_empty_state_shares": {"Si": 0.0, "O": 0.92, "Hf": 0.08, "Gd": 0.0, "C": 0.0}, "threshold_shift_V": 1.228, "largest_force_left_eV_per_angstrom": 0.971, "dopants": {"C": {"effective_coordination_number": 2.24, "oxygen_bond_angstrom": 1.219, "share_of_its_oxygens_on_Si": 0.0, "share_of_its_oxygens_on_Hf": 0.44}, "Gd": {"effective_coordination_number": 4.81, "oxygen_bond_angstrom": 2.278, "share_of_its_oxygens_on_Si": 0.29, "share_of_its_oxygens_on_Hf": 0.5}}, "Si_O_Si_bridges": 45, "oxygens_on_one_Si": 6, "O_O_bonds": 0}, "structure_from_the_learned_potentials": {"cell_angstrom": [10.5, 10.5, 30.0], "elements": "Si O Si O O O O O O Si O O O O Si Si O Si O Si O O O O Si O Si Si O O Si O O Si Si Si O O O Si O Si O O O Si Si Si Si O O O O O O O O O O O Si Si O O Si O O Si O O O O O O O Hf Hf O O Hf O O O Hf O O Hf O Hf O O Hf O Hf O O Hf Hf O O Hf O O Hf O O O O Hf Hf Hf O O O O O Hf O Hf O O O O O O O O Hf Hf O O O Hf Hf Hf O O O O O O Hf Hf O O O O Gd O O O Gd O O O C O O C C C O O O Gd Gd", "tags": "0001010000110101000111100111100111110110010100100001100100011101111000111121211111212121212121111122121121212222111221222221121112212212122212221111111111111111111111", "positions_angstrom": [[9.522, 5.212, 6.53], [1.116, 10.161, 7.741], [8.882, 2.516, 6.524], [2.846, 9.226, 11.828], [2.77, 6.05, 5.698], [6.693, 0.77, 13.07], [8.828, 3.955, 5.746], [6.67, 3.954, 9.096], [2.35, 8.626, 5.816], [1.227, 9.735, 6.151], [10.27, 3.929, 14.498], [0.811, 7.071, 10.203], [7.623, 1.512, 6.256], [4.41, 8.496, 9.97], [9.323, 7.994, 6.47], [3.416, 4.518, 9.277], [2.025, 3.406, 5.435], [4.542, 7.228, 8.981], [2.175, 1.933, 7.486], [3.681, 9.813, 10.585], [9.001, 1.261, 10.5], [0.753, 1.871, 9.616], [10.386, 2.896, 12.071], [5.944, 7.46, 8.162], [6.15, 8.318, 6.782], [4.748, 0.279, 11.271], [10.136, 4.301, 12.935], [9.895, 7.68, 9.65], [2.798, 0.202, 9.561], [8.635, 5.38, 7.898], [1.447, 2.0, 6.029], [8.774, 6.822, 10.475], [6.366, 2.174, 10.923], [7.906, 6.222, 11.765], [1.595, 5.981, 11.162], [10.028, 2.504, 10.529], [1.71, 0.561, 5.308], [4.221, 3.157, 9.615], [7.564, 7.462, 12.818], [3.375, 7.465, 6.266], [9.518, 6.581, 5.688], [6.282, 0.674, 11.551], [7.717, 8.217, 6.362], [4.399, 5.767, 9.568], [3.365, 7.484, 7.892], [2.111, 4.739, 6.412], [3.341, 7.963, 12.73], [8.258, 4.146, 8.873], [6.875, 0.624, 7.423], [3.033, 4.495, 7.707], [9.944, 7.774, 7.976], [7.155, 10.068, 10.713], [0.725, 5.37, 12.362], [5.924, 9.937, 6.875], [8.842, 2.826, 8.121], [9.644, 9.242, 10.066], [4.935, 7.755, 5.811], [0.576, 4.932, 6.91], [10.242, 9.147, 5.782], [4.923, 7.818, 13.121], [8.495, 10.364, 9.865], [5.77, 2.692, 9.534], [5.98, 1.523, 8.415], [2.87, 6.659, 11.89], [6.367, 7.682, 13.895], [9.285, 3.941, 10.131], [8.723, 5.098, 12.671], [1.67, 0.915, 8.638], [10.326, 1.927, 6.152], [8.086, 10.448, 8.268], [2.107, 4.753, 10.206], [2.53, 8.237, 14.087], [4.784, 8.604, 20.477], [8.396, 4.879, 17.16], [1.376, 4.597, 24.687], [1.161, 10.258, 18.709], [8.381, 6.042, 23.157], [0.011, 1.479, 18.554], [8.33, 8.879, 20.984], [10.069, 7.969, 20.455], [1.61, 3.305, 20.464], [1.263, 0.834, 21.017], [6.624, 2.206, 22.681], [10.245, 2.114, 20.414], [1.37, 2.154, 24.625], [4.561, 3.215, 19.999], [3.125, 3.449, 24.264], [1.424, 6.261, 21.073], [6.626, 3.456, 24.268], [1.358, 4.23, 17.648], [4.879, 9.848, 24.684], [3.116, 1.844, 20.473], [10.123, 7.449, 22.666], [3.198, 7.481, 20.561], [8.366, 1.445, 20.949], [9.952, 9.253, 19.013], [6.7, 7.909, 20.601], [2.39, 8.069, 15.989], [6.629, 10.176, 22.871], [8.382, 9.854, 24.682], [6.489, 2.108, 20.525], [3.129, 4.92, 22.872], [6.434, 6.489, 15.056], [5.175, 4.984, 19.395], [10.126, 10.175, 22.86], [2.928, 0.76, 18.923], [3.124, 2.199, 22.676], [10.144, 6.451, 19.057], [4.879, 0.791, 23.162], [10.129, 8.703, 24.25], [1.377, 0.788, 23.149], [10.118, 2.203, 22.67], [1.558, 9.547, 16.936], [1.69, 6.288, 16.1], [8.3, 6.327, 20.982], [8.377, 2.161, 24.633], [4.879, 6.039, 23.16], [5.148, 2.523, 15.169], [3.13, 8.702, 24.254], [6.639, 7.454, 22.675], [3.133, 7.448, 22.671], [3.131, 10.172, 22.863], [4.873, 4.6, 24.692], [1.683, 8.686, 20.086], [4.902, 6.12, 21.051], [1.379, 7.406, 24.619], [4.916, 0.973, 21.114], [1.111, 4.969, 19.497], [8.395, 5.354, 19.139], [8.389, 7.41, 24.632], [6.628, 4.927, 22.878], [9.788, 0.496, 14.678], [8.377, 0.795, 23.155], [1.378, 6.034, 23.153], [3.03, 5.091, 16.866], [4.872, 2.157, 24.638], [6.966, 3.966, 19.771], [4.884, 7.407, 24.63], [8.378, 4.604, 24.689], [10.128, 4.921, 22.868], [3.116, 5.811, 18.997], [6.634, 8.704, 24.26], [10.124, 3.45, 24.26], [1.38, 9.848, 24.675], [9.794, 8.027, 15.931], [7.906, 2.536, 15.835], [5.96, 10.3, 17.033], [6.743, 0.84, 15.108], [4.048, 7.391, 16.788], [9.755, 3.943, 19.661], [6.546, 5.592, 11.254], [9.868, 3.347, 16.502], [5.111, 4.762, 17.414], [6.648, 6.603, 18.896], [6.708, 9.256, 18.773], [6.39, 10.374, 18.247], [1.362, 0.685, 13.66], [6.519, 1.004, 18.805], [4.138, 3.295, 15.384], [8.856, 7.983, 16.538], [0.325, 0.594, 14.146], [6.571, 8.973, 14.892], [4.241, 4.537, 15.007], [3.142, 3.008, 16.111], [6.633, 4.383, 15.801], [6.116, 7.898, 16.871]]}, "structure_after_r2SCAN": {"cell_angstrom": [10.5, 10.5, 30.0], "elements": "Si O Si O O O O O O Si O O O O Si Si O Si O Si O O O O Si O Si Si O O Si O O Si Si Si O O O Si O Si O O O Si Si Si Si O O O O O O O O O O O Si Si O O Si O O Si O O O O O O O Hf Hf O O Hf O O O Hf O O Hf O Hf O O Hf O Hf O O Hf Hf O O Hf O O Hf O O O O Hf Hf Hf O O O O O Hf O Hf O O O O O O O O Hf Hf O O O Hf Hf Hf O O O O O O Hf Hf O O O O Gd O O O Gd O O O C O O C C C O O O Gd Gd", "tags": "0001010000110101000111100111100111110110010100100001100100011101111000111121211111212121212121111122121121212222111221222221121112212212122212221111111111111111111111", "positions_angstrom": [[9.522, 5.212, 6.53], [1.116, 10.161, 7.741], [8.882, 2.516, 6.524], [2.77, 9.323, 11.806], [2.77, 6.05, 5.698], [6.621, 0.724, 13.083], [8.828, 3.955, 5.746], [6.67, 3.954, 9.096], [2.35, 8.626, 5.816], [1.227, 9.735, 6.151], [10.226, 3.916, 14.49], [0.76, 7.031, 10.199], [7.623, 1.512, 6.256], [4.381, 8.47, 9.999], [9.323, 7.994, 6.47], [3.432, 4.515, 9.267], [2.025, 3.406, 5.435], [4.542, 7.228, 8.981], [2.175, 1.933, 7.486], [3.67, 9.82, 10.559], [9.017, 1.26, 10.466], [0.786, 1.884, 9.636], [10.317, 2.893, 12.07], [5.944, 7.46, 8.162], [6.15, 8.318, 6.782], [4.754, 0.276, 11.229], [10.127, 4.289, 12.924], [9.876, 7.678, 9.632], [2.835, 0.216, 9.514], [8.635, 5.38, 7.898], [1.447, 2.0, 6.029], [8.726, 6.833, 10.478], [6.396, 2.162, 10.915], [7.914, 6.261, 11.792], [1.58, 5.982, 11.156], [10.033, 2.505, 10.51], [1.71, 0.561, 5.308], [4.227, 3.148, 9.614], [7.398, 7.484, 12.788], [3.375, 7.465, 6.266], [9.518, 6.581, 5.688], [6.277, 0.66, 11.54], [7.717, 8.217, 6.362], [4.444, 5.754, 9.561], [3.365, 7.484, 7.892], [2.111, 4.739, 6.412], [3.196, 8.071, 12.757], [8.258, 4.146, 8.873], [6.875, 0.624, 7.423], [3.033, 4.495, 7.707], [9.944, 7.774, 7.976], [7.184, 10.06, 10.736], [0.734, 5.327, 12.353], [5.924, 9.937, 6.875], [8.842, 2.826, 8.121], [9.633, 9.229, 10.064], [4.935, 7.755, 5.811], [0.576, 4.932, 6.91], [10.242, 9.147, 5.782], [4.769, 7.94, 13.174], [8.501, 10.364, 9.852], [5.773, 2.682, 9.532], [5.98, 1.523, 8.415], [2.778, 6.747, 11.93], [6.22, 7.716, 13.896], [9.297, 3.957, 10.125], [8.759, 5.2, 12.712], [1.67, 0.915, 8.638], [10.326, 1.927, 6.152], [8.086, 10.448, 8.268], [2.145, 4.775, 10.218], [2.328, 8.357, 14.092], [4.579, 8.349, 20.554], [8.163, 4.806, 17.19], [1.205, 4.336, 24.739], [1.017, 10.077, 18.886], [8.21, 5.781, 23.209], [-0.182, 1.212, 18.697], [8.226, 8.602, 20.945], [9.995, 7.567, 20.583], [1.447, 3.089, 20.508], [1.094, 0.606, 21.072], [6.453, 1.945, 22.733], [10.061, 1.927, 20.507], [1.198, 1.892, 24.676], [4.373, 3.004, 20.056], [2.953, 3.188, 24.315], [1.203, 6.031, 21.125], [6.455, 3.195, 24.319], [1.167, 4.13, 17.66], [4.708, 9.587, 24.736], [2.951, 1.641, 20.56], [9.952, 7.188, 22.718], [3.015, 7.186, 20.636], [8.187, 1.248, 21.023], [9.721, 9.029, 19.262], [6.457, 7.647, 20.646], [2.16, 7.978, 15.972], [6.458, 9.915, 22.922], [8.21, 9.593, 24.733], [6.315, 1.917, 20.609], [2.958, 4.659, 22.924], [6.246, 6.463, 14.991], [4.977, 4.746, 19.404], [9.954, 9.914, 22.912], [2.725, 0.584, 18.972], [2.952, 1.938, 22.728], [9.976, 6.205, 19.098], [4.708, 0.53, 23.213], [9.958, 8.442, 24.302], [1.205, 0.526, 23.201], [9.946, 1.942, 22.722], [1.273, 9.303, 17.107], [1.545, 6.162, 15.996], [8.166, 6.095, 21.045], [8.206, 1.9, 24.685], [4.708, 5.778, 23.212], [4.875, 2.415, 15.167], [2.959, 8.44, 24.306], [6.468, 7.193, 22.727], [2.961, 7.186, 22.723], [2.96, 9.911, 22.915], [4.702, 4.339, 24.744], [1.512, 8.401, 20.13], [4.749, 5.88, 21.091], [1.207, 7.145, 24.671], [4.751, 0.767, 21.161], [0.94, 4.721, 19.529], [8.203, 5.122, 19.192], [8.217, 7.149, 24.684], [6.457, 4.666, 22.93], [9.378, 0.494, 14.89], [8.206, 0.534, 23.207], [1.207, 5.773, 23.205], [2.821, 4.988, 16.858], [4.7, 1.896, 24.689], [6.771, 3.772, 19.824], [4.713, 7.146, 24.682], [8.207, 4.343, 24.74], [9.956, 4.66, 22.919], [2.934, 5.632, 19.051], [6.463, 8.443, 24.312], [9.953, 3.189, 24.311], [1.208, 9.587, 24.726], [9.665, 7.836, 15.823], [7.706, 2.533, 15.759], [5.771, 10.129, 17.165], [6.535, 0.763, 15.152], [3.816, 7.34, 16.777], [9.576, 3.728, 19.694], [6.595, 5.433, 11.347], [9.657, 3.304, 16.449], [4.9, 4.648, 17.419], [6.458, 6.39, 18.987], [6.526, 9.056, 18.898], [6.246, 10.19, 18.362], [0.949, 0.659, 13.819], [6.461, 0.821, 18.902], [3.88, 3.22, 15.338], [8.695, 7.782, 16.406], [-0.09, 0.569, 14.321], [6.483, 8.932, 14.972], [4.054, 4.477, 14.995], [2.821, 2.963, 16.005], [6.4, 4.345, 15.715], [5.934, 7.738, 16.918]]}, "run_times": ["melt and quench of 2 cells with the learned potential PET-MAD, 64 runs (166 atoms): 3,452 to 7,091 s each on 4 vCPUs (AMD EPYC).", "r²SCAN relaxation in VASP, 126 runs (166 atoms): 1,033 to 8,499 s each on 16 vCPUs (AMD EPYC, Intel Xeon).", "HSE06 single point in VASP, 4 runs (166 atoms): 1,476 to 3,916 s each on 16 vCPUs (AMD EPYC)."]}